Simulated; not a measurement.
{"material": "amorphous SiO₂/largely crystalline HfO₂ with an oxide layer of 75% B and 25% Ga", "family": "dipole layers between amorphous silica and largely crystalline hafnia", "design": {"dopant": "B", "codopant": "Ga", "share": 25}, "added_cations_1e14_per_cm2": {"B": 5.44, "Ga": 1.81}, "method": "Learned potentials made this structure. NEP89 quenched the two films, and PET-MAD relaxed them, and then, with every mass set to 25 u, melted the middle of the stack at 5000 K, held it at 3200 K for 4.5 ps, cooled it to 1400 K in 9 ps and then to 100 K, and relaxed it. r²SCAN at 500 eV (PAW, Γ point, dipole correction) then relaxed it for up to 12 steps, towards 0.12 eV/Å. Atoms tagged 0 stayed where the potentials put them, and those tagged 2 moved as one body. The undoped stacks' and crystalline oxides' values were calculated beforehand in the DFT code, with the same PAW files. A threshold shift is the vacuum step of a blank, which is the same stack with a layer of HfO₂, less this stack's.", "check_against_measurements": "This method missed its check: for six elements, differences between mean shifts were 0.32 V off, where 0.25 was allowed and predicting no change gives 0.44. That supports a large change's direction, and not its size. The other quantities are unchecked. No measured shift was compared for B. No measured shift was compared for Ga.", "limits": "There is no silicon channel, gate metal or fixed charge, and the layer was put at the interface by hand. The potentials have no explicit long-range electrostatics. PET-MAD's energies favour large dipoles more than r²SCAN's do, so it probably exaggerates differences between layers. The slab's free faces can set its gap. The melt's height is fixed by an assumed volume for each oxide, which the added thickness mostly repeats.", "note": "This is one small glass. Its step scatters from glass to glass by 0.6 to 1.2 V, depending on the layer, so only the mean of many is a prediction. A state's shares are as the DFT code divides it among the atoms, and another division would give other shares.", "zero_of_the_shifts": "The blank only adds HfO₂ to HfO₂, which should shift nothing, yet its vacuum step lies 0.26 ± 0.05 V from that of the stack with no layer, for an unknown cause. So the zero of these shifts is unsure by about that much, and those from the blank were mostly more negative than the measured ones.", "threshold_shift_of_all_cells_V": {"mean": 0.026, "standard_error": 0.08, "cells": 128, "mean_from_the_stack_with_no_layer": 0.29}, "r2SCAN": {"vacuum_step_hafnia_less_silica_eV": -0.31, "slab_gap_eV": 3.767, "highest_filled_state_shares": {"O": 0.95, "Si": 0.0, "Hf": 0.05, "Ga": 0.0, "B": 0.0}, "lowest_empty_state_shares": {"O": 0.58, "Si": 0.1, "Hf": 0.08, "Ga": 0.2, "B": 0.04}, "threshold_shift_V": -0.688, "largest_force_left_eV_per_angstrom": 0.116, "dopants": {"B": {"effective_coordination_number": 2.79, "oxygen_bond_angstrom": 1.352, "share_of_its_oxygens_on_Si": 0.19, "share_of_its_oxygens_on_Hf": 0.69}, "Ga": {"effective_coordination_number": 3.6, "oxygen_bond_angstrom": 1.825, "share_of_its_oxygens_on_Si": 0.75, "share_of_its_oxygens_on_Hf": 0.12}}, "Si_O_Si_bridges": 40, "oxygens_on_one_Si": 16, "O_O_bonds": 0}, "structure_from_the_learned_potentials": {"cell_angstrom": [10.5, 10.5, 29.0], "elements": "O O Si Si Si Si O Si O O O Si O O O O O O O O Si Si Si Si O O O O O O O Si O O O O O O Si O Si O O O Si Si Si Si O O Si Si Si O O O Si O O O O O O Si Si Si O O O O O O Hf O O O Hf O Hf O O Hf Hf O Hf O O O O Hf O Hf Hf O O O O O O O O O O O O O O O O Hf O O Hf Hf O Hf O O O O Hf Hf Hf O Hf Hf Hf Hf O O O O O O Hf O O O O Hf Hf O O Hf O Ga B O Ga O O B O O B O O O O B O B O B", "tags": "01000011111001110101001001000010001001101101101111101111101100010011000011211122222122212221112211222121211111121222211212121221121122211211212111111111111111111111", "positions_angstrom": [[1.488, 1.186, 7.15], [3.861, 1.481, 10.214], [5.208, 3.607, 6.494], [2.001, 6.512, 8.715], [0.108, 1.765, 7.844], [2.524, 10.424, 6.924], [7.978, 3.893, 12.05], [10.094, 2.291, 16.985], [3.423, 3.681, 11.852], [3.116, 1.262, 12.698], [4.413, 0.682, 17.499], [10.142, 4.735, 8.144], [2.964, 9.984, 8.443], [7.669, 7.928, 16.642], [4.63, 9.472, 10.335], [6.706, 3.218, 16.519], [0.076, 7.246, 5.35], [10.051, 8.879, 13.485], [6.92, 10.474, 6.362], [7.172, 9.841, 11.002], [5.449, 0.636, 6.696], [6.545, 5.991, 6.635], [4.178, 5.113, 11.764], [3.738, 6.014, 6.359], [5.057, 3.62, 8.11], [5.589, 2.393, 12.066], [7.717, 6.801, 5.88], [5.443, 2.107, 6.017], [2.614, 6.814, 5.526], [1.752, 9.341, 5.992], [2.225, 7.164, 10.147], [5.653, 4.68, 9.173], [9.348, 0.839, 7.335], [1.266, 7.563, 7.718], [5.282, 9.731, 12.829], [9.539, 5.99, 7.324], [3.376, 6.123, 7.944], [2.41, 8.774, 12.248], [8.215, 3.633, 10.43], [9.103, 8.836, 6.465], [5.796, 9.085, 11.365], [0.472, 1.837, 9.42], [10.342, 3.314, 7.364], [9.746, 10.297, 10.309], [6.522, 3.558, 12.702], [9.23, 7.217, 6.279], [3.992, 2.156, 11.688], [6.944, 8.682, 17.896], [4.614, 5.31, 10.228], [9.198, 4.504, 9.497], [9.992, 1.343, 10.606], [4.172, 0.146, 9.321], [2.093, 7.298, 11.752], [6.701, 3.804, 9.97], [9.042, 8.041, 10.937], [0.578, 6.87, 12.195], [9.659, 7.661, 12.43], [7.96, 9.428, 8.559], [0.004, 1.623, 12.086], [8.578, 2.077, 10.325], [6.523, 4.466, 6.068], [3.907, 4.44, 5.931], [3.986, 0.092, 6.176], [8.464, 9.352, 10.135], [1.427, 7.761, 6.102], [8.323, 10.082, 7.133], [5.639, 5.033, 12.686], [3.212, 6.243, 12.355], [5.176, 6.732, 6.168], [1.083, 5.178, 8.755], [6.45, 5.825, 8.286], [5.37, 0.556, 8.316], [7.489, 0.941, 19.46], [4.494, 5.051, 17.66], [7.505, 4.168, 21.828], [10.307, 6.652, 17.936], [2.722, 0.64, 16.144], [9.493, 5.47, 20.014], [7.505, 7.948, 23.206], [0.51, 6.702, 21.625], [4.005, 4.173, 21.837], [5.756, 5.284, 22.111], [4.003, 7.951, 23.212], [2.958, 8.069, 19.285], [5.755, 0.04, 22.119], [0.505, 4.172, 21.837], [9.255, 1.402, 23.599], [2.242, 5.317, 19.831], [2.254, 1.407, 23.606], [4.005, 2.703, 23.23], [5.755, 1.404, 23.597], [1.417, 8.037, 17.454], [9.626, 7.553, 19.701], [0.548, 8.523, 15.697], [2.255, 9.1, 23.643], [2.255, 3.852, 23.65], [7.948, 8.328, 19.135], [0.407, 4.053, 13.551], [9.251, 3.848, 23.648], [0.508, 9.426, 21.827], [3.997, 1.454, 21.644], [3.17, 4.521, 15.708], [2.254, 6.657, 23.59], [10.424, 3.883, 17.203], [7.504, 1.45, 21.642], [9.265, 0.164, 20.08], [6.497, 2.556, 19.023], [5.617, 5.434, 19.943], [7.881, 5.369, 17.931], [5.967, 1.226, 16.394], [3.505, 9.926, 14.89], [3.993, 6.702, 21.626], [8.701, 6.282, 16.452], [0.507, 7.95, 23.211], [5.757, 9.096, 23.638], [2.255, 0.046, 22.124], [7.505, 9.422, 21.82], [6.204, 10.452, 14.928], [0.329, 8.931, 18.886], [4.003, 9.427, 21.827], [0.474, 1.981, 13.946], [0.505, 2.703, 23.231], [3.994, 9.812, 19.06], [9.256, 6.652, 23.579], [0.54, 0.858, 19.378], [9.255, 5.283, 22.111], [2.255, 5.29, 22.115], [3.867, 6.361, 19.384], [5.748, 10.492, 19.978], [5.758, 3.849, 23.649], [0.796, 2.791, 19.482], [0.924, 1.287, 17.278], [5.753, 6.655, 23.577], [0.507, 1.454, 21.644], [7.505, 2.701, 23.227], [2.35, 0.201, 19.94], [5.396, 8.308, 18.255], [9.254, 9.093, 23.636], [9.656, 2.129, 15.41], [6.323, 4.369, 18.4], [9.256, 0.04, 22.12], [6.246, 8.107, 14.296], [7.503, 6.696, 21.623], [0.475, 4.6, 19.023], [2.563, 9.634, 17.416], [6.731, 6.853, 13.04], [7.01, 3.886, 15.347], [6.735, 3.118, 14.235], [3.337, 10.008, 13.123], [2.644, 6.326, 17.23], [4.241, 2.3, 15.679], [3.22, 3.17, 15.466], [2.068, 2.5, 15.102], [7.027, 10.367, 17.642], [0.332, 9.28, 14.574], [8.526, 6.712, 13.095], [5.982, 7.506, 11.511], [9.065, 1.719, 18.102], [7.469, 5.15, 15.256], [5.933, 9.396, 14.11], [0.916, 0.057, 14.541], [0.112, 5.002, 14.32], [10.309, 5.905, 15.136], [3.436, 5.301, 16.805]]}, "structure_after_r2SCAN": {"cell_angstrom": [10.5, 10.5, 29.0], "elements": "O O Si Si Si Si O Si O O O Si O O O O O O O O Si Si Si Si O O O O O O O Si O O O O O O Si O Si O O O Si Si Si Si O O Si Si Si O O O Si O O O O O O Si Si Si O O O O O O Hf O O O Hf O Hf O O Hf Hf O Hf O O O O Hf O Hf Hf O O O O O O O O O O O O O O O O Hf O O Hf Hf O Hf O O O O Hf Hf Hf O Hf Hf Hf Hf O O O O O O Hf O O O O Hf Hf O O Hf O Ga B O Ga O O B O O B O O O O B O B O B", "tags": "01000011111001110101001001000010001001101101101111101111101100010011000011211122222122212221112211222121211111121222211212121221121122211211212111111111111111111111", "positions_angstrom": [[1.488, 1.186, 7.15], [3.736, 1.471, 10.148], [5.208, 3.607, 6.494], [2.001, 6.512, 8.715], [0.108, 1.765, 7.844], [2.524, 10.424, 6.924], [7.971, 3.741, 12.036], [9.892, 1.738, 16.988], [3.375, 3.582, 11.865], [3.192, 1.114, 12.685], [4.244, 0.045, 17.583], [10.142, 4.735, 8.144], [2.964, 9.984, 8.443], [7.388, 7.215, 16.714], [4.662, 9.515, 10.367], [6.554, 2.739, 16.396], [0.076, 7.246, 5.35], [9.946, 8.609, 13.449], [6.92, 10.474, 6.362], [7.222, 9.749, 11.032], [5.449, 0.636, 6.696], [6.545, 5.991, 6.635], [4.147, 4.999, 11.761], [3.738, 6.014, 6.359], [5.057, 3.62, 8.11], [5.563, 2.308, 11.848], [7.717, 6.801, 5.88], [5.443, 2.107, 6.017], [2.614, 6.814, 5.526], [1.752, 9.341, 5.992], [2.263, 7.14, 10.143], [5.653, 4.68, 9.173], [9.348, 0.839, 7.335], [1.266, 7.563, 7.718], [5.319, 9.576, 12.86], [9.539, 5.99, 7.324], [3.376, 6.123, 7.944], [2.373, 8.672, 12.263], [8.233, 3.571, 10.41], [9.103, 8.836, 6.465], [5.821, 9.019, 11.362], [0.473, 1.803, 9.42], [10.342, 3.314, 7.364], [9.771, 10.212, 10.259], [6.49, 3.396, 12.612], [9.23, 7.217, 6.279], [3.948, 2.067, 11.641], [6.754, 7.979, 18.003], [4.576, 5.229, 10.228], [9.222, 4.468, 9.503], [9.988, 1.258, 10.582], [4.172, 0.146, 9.321], [2.091, 7.201, 11.747], [6.737, 3.827, 9.943], [9.059, 7.922, 10.847], [0.581, 6.705, 12.116], [9.632, 7.441, 12.333], [7.96, 9.428, 8.559], [-0.024, 1.449, 12.079], [8.582, 2.011, 10.266], [6.523, 4.466, 6.068], [3.907, 4.44, 5.931], [3.986, 0.092, 6.176], [8.484, 9.272, 10.118], [1.427, 7.761, 6.102], [8.323, 10.082, 7.133], [5.628, 4.896, 12.635], [3.212, 6.152, 12.353], [5.176, 6.732, 6.168], [1.083, 5.178, 8.755], [6.45, 5.825, 8.286], [5.37, 0.556, 8.316], [7.307, 0.292, 19.462], [4.41, 4.588, 17.574], [7.333, 3.529, 21.805], [10.199, 6.066, 17.973], [2.595, 0.139, 16.223], [9.345, 4.883, 20.007], [7.333, 7.31, 23.184], [0.338, 6.063, 21.603], [3.833, 3.535, 21.815], [5.584, 4.645, 22.088], [3.831, 7.313, 23.19], [2.726, 7.464, 19.321], [5.583, -0.599, 22.097], [0.333, 3.534, 21.814], [9.083, 0.764, 23.577], [2.125, 4.697, 19.765], [2.082, 0.769, 23.584], [3.833, 2.065, 23.208], [5.583, 0.766, 23.574], [1.24, 7.494, 17.374], [9.556, 6.969, 19.75], [0.427, 8.133, 15.647], [2.083, 8.461, 23.621], [2.083, 3.213, 23.628], [7.829, 7.619, 19.181], [0.357, 3.688, 13.676], [9.079, 3.209, 23.626], [0.336, 8.788, 21.804], [3.825, 0.816, 21.621], [3.079, 4.058, 15.638], [2.082, 6.018, 23.568], [10.247, 3.331, 17.203], [7.332, 0.811, 21.619], [9.081, -0.473, 20.042], [6.204, 1.757, 18.651], [5.43, 4.706, 19.925], [7.716, 4.666, 17.977], [5.84, 0.747, 16.644], [3.476, 9.618, 14.881], [3.821, 6.064, 21.604], [8.569, 5.672, 16.575], [0.335, 7.311, 23.189], [5.585, 8.457, 23.616], [2.083, -0.593, 22.102], [7.333, 8.784, 21.798], [6.169, 10.158, 15.031], [0.167, 8.38, 18.829], [3.831, 8.788, 21.805], [0.374, 1.602, 13.991], [0.333, 2.064, 23.209], [3.794, 9.185, 19.102], [9.084, 6.014, 23.556], [0.357, 0.226, 19.358], [9.083, 4.645, 22.088], [2.083, 4.651, 22.093], [3.749, 5.81, 19.358], [5.576, 9.865, 19.991], [5.586, 3.211, 23.627], [0.502, 2.171, 19.466], [0.721, 0.727, 17.277], [5.581, 6.017, 23.555], [0.335, 0.816, 21.622], [7.333, 2.062, 23.205], [2.16, -0.4, 19.931], [5.213, 7.581, 18.43], [9.082, 8.454, 23.614], [9.506, 1.631, 15.39], [6.117, 3.719, 18.341], [9.084, -0.599, 22.098], [6.291, 7.87, 14.238], [7.331, 6.058, 21.601], [0.329, 4.002, 19.041], [2.442, 9.033, 17.395], [6.723, 6.696, 12.912], [6.914, 3.41, 15.257], [6.562, 2.79, 14.089], [3.378, 9.862, 13.126], [2.552, 5.863, 17.138], [4.076, 1.838, 15.98], [3.117, 2.692, 15.543], [1.994, 2.01, 15.127], [6.851, 9.641, 17.74], [0.243, 8.932, 14.55], [8.498, 6.436, 12.891], [5.973, 7.431, 11.419], [8.797, 1.143, 18.028], [7.511, 4.616, 15.228], [5.955, 9.165, 14.141], [0.865, -0.319, 14.54], [0.028, 4.636, 14.429], [10.198, 5.558, 15.21], [3.349, 4.849, 16.727]]}, "run_times": ["melt and quench of 2 cells with the learned potential PET-MAD, 64 runs (164 atoms): 2,203 to 5,410 s each on 4 vCPUs (AMD EPYC, Intel Xeon).", "r²SCAN relaxation, 128 runs (164 atoms): 99 to 746 s each on 16 vCPUs (AMD EPYC, Intel Xeon).", "HSE06 single point, 4 runs (164 atoms): 382 to 985 s each on 16 vCPUs (AMD EPYC, Intel Xeon)."]}